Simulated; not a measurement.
{"material": "α-In₂Se₃ (fourfold side down) on α-In₂Se₃ (fourfold side up), antiparallel, with added electrons or holes", "series": ["α-In₂Se₃ (fourfold side down) on α-In₂Se₃ (fourfold side up), antiparallel: the density of added electrons changes"], "method": "Plane-wave PAW DFT in VASP, for free-standing layers, in r²SCAN+rVV10, rev-vdW-DF2, rev-vdW-DF2 with spin–orbit coupling and LDA at 380 eV and 24×24 k-points. Each method's structures were relaxed with no field or carriers, and their atoms are held, so only the electrons respond. Electrons are added, or for a negative density taken away, with Fermi–Dirac fillings at 300 K and a truncated Coulomb interaction. So their field is the same on both sides, as between two distant, equal gates. A point is null where that field would pull the electrons out into the vacuum. Energies are the electrons' free energies. There is no magnetism, and spin–orbit coupling only where it's named, though it can decide which valleys the carriers fill. VASP's BRMIX warning comes at the first mixing, since the runs start from neutral atoms. At +0.3×10¹³ electrons/cm² the carriers can fill light pockets, so all but the energies are from 42×42 k-points. Each layer's type of structure is assumed, and it may never have been made in that form. The FFT grids are set by hand, so that compared runs share them, and VASP warns wherever one is under its accurate size.", "definitions": "A stacking's letters are its planes' sites from the bottom, with capitals for the anions and a space between layers. Two layers are parallel if the sites run the same way from the first plane of each to its second. In the eclipsed stacking the facing anions lie over each other, and the hollow ones are a third and two thirds of the cell's long diagonal from it. The bridge lies midway between the hollows. The second hollow is the first's mirror image, with the opposite steps. The potential's step is the electrostatic potential in the vacuum above less that below, and so is positive where the dipole points up. With carriers, each side's sloping potential is carried on to the plane midway between the outermost atoms. Each list runs over the stated points.", "known_errors": ["Against measurements, r²SCAN+rVV10's mean absolute error, as a share of their mean, is 38% for the steps of MoS₂'s and WSe₂'s bilayers with up to 5×10¹² carriers/cm² (Deb et al., arXiv:2206.12215; 9 values, mostly too high; 82% in changes between like cases, with 8 of 13 the right way; mark missed). The marks are our own, and were set beforehand. In rev-vdW-DF2 with spin–orbit coupling the error is 52%, with 13 of those changes the right way. Those devices had one gate, where this calculation has two, and their authors warn that the probe underestimates the step under a gate.", "With the atoms held, the lattice's own response is missing."], "added_electrons_1e13_per_cm2": [-3, -1, -0.3, 0, 0.3, 1, 3], "first hollow (AcBbA BcCaB)": {"potential's_step_mV": {"r²SCAN+rVV10": [0.7, 0.7, 0.3, -0.5, -1.7, -4.2, -9.7], "LDA": [-0.6, -3.2, -7.6, -13.9, -15.1, -17.8, -23.5]}, "carriers'_share_on_each_layer_from_the_bottom": {"r²SCAN+rVV10": [[0.5, 0.5], [0.5, 0.5], [0.49, 0.51], null, [0.48, 0.52], [0.49, 0.51], [0.49, 0.51]], "LDA": [[0.48, 0.52], [0.46, 0.54], [0.41, 0.59], null, [0.48, 0.52], [0.48, 0.52], [0.49, 0.51]]}, "Fermi_level_over_the_carriers'_band_edge_meV": {"r²SCAN+rVV10": [31.0, 62.0, 94.0, null, 34.0, 121.0, 353.0], "LDA": [28.0, 59.0, 89.0, null, 43.0, 142.0, 400.0]}}, "energies_meV_per_cell": {"the bridge over the first hollow (AcBbA BcCaB)": {"r²SCAN+rVV10": [19.52, 19.89, 19.94, 19.94, 19.97, 19.99, 19.72], "LDA": [21.12, 21.49, 21.53, 21.54, 21.54, 21.51, 21.05]}}, "r²SCAN+rVV10_structure_of_the_first_hollow": {"cell_A": [[3.4881, -2.0138, 0.0], [3.4881, 2.0138, 0.0], [0.0, 0.0, 31.0]], "fractional_positions": {"Se": "0.0000 0.0000 0.2317; 0.3333 0.3333 0.3285; 0.0000 0.0000 0.4495; 0.3333 0.3333 0.5505; 0.6667 0.6667 0.6715; 0.3333 0.3333 0.7683", "In": "0.6667 0.6667 0.2741; 0.3333 0.3333 0.4094; 0.6667 0.6667 0.5906; 0.0000 0.0000 0.7259"}}, "run_times": ["r²SCAN+rVV10 relaxation in VASP, 2 runs (5 atoms): 115 to 255 s each on 8 vCPUs (AMD EPYC, Intel Xeon).", "r²SCAN+rVV10 relaxation in VASP, 2 runs (10 atoms): 383 to 638 s each on 16 vCPUs (AMD EPYC, Intel Xeon).", "r²SCAN+rVV10 single point with carriers in VASP, 15 runs (10 atoms): 224 to 2,891 s each on 32 vCPUs (AMD EPYC, Intel Xeon).", "rev-vdW-DF2 relaxation in VASP, 2 runs (5 to 10 atoms): 220 to 277 s each on 8 vCPUs (AMD EPYC, Intel Xeon).", "rev-vdW-DF2 relaxation in VASP (10 atoms): 520 s on 16 vCPUs (AMD EPYC).", "rev-vdW-DF2 single point with carriers in VASP, 15 runs (10 atoms): 104 to 1,356 s each on 32 vCPUs (AMD EPYC, Intel Xeon).", "rev-vdW-DF2 single point with carriers and spin–orbit coupling in VASP, 8 runs (10 atoms): 803 to 4,141 s each on 32 vCPUs (AMD EPYC).", "LDA relaxation in VASP, 2 runs (5 to 10 atoms): 68 to 188 s each on 8 vCPUs (AMD EPYC).", "LDA relaxation in VASP (10 atoms): 256 s on 16 vCPUs (AMD EPYC).", "LDA single point with carriers in VASP, 15 runs (10 atoms): 75 to 591 s each on 32 vCPUs (AMD EPYC, Intel Xeon)."]}